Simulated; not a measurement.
{"title": "Diffusion of Cu through Re, by vacancies", "series": ["Cu in elemental metals, on the host's site", "Guests in Re, on the host's site"], "method": "Plane-wave PAW DFT in our DFT code, in a neutral periodic cell of the ideal crystal, of fixed size, at 0 K, with no zero-point energy or spin–orbit coupling. The learned potential PET-OMat-S 1.0 proposed starting structures, and gives none of the values. r²SCAN relaxed them with quicker settings: a 2×2×2 k-mesh, a smearing of 0.2 eV, coarser grids, larger cores for a host's late metals, and plane waves that fade out around 390 eV. r²SCAN's energies are single points at those structures, on a 6×6×5 mesh (interpolated from a coarser one) with that cutoff at 450 eV and a search for lower electronic and magnetic states, and are extrapolated from a smearing of 0.1 eV to none. PBEsol, RPBE and optB86b-vdW gave single points on the coarse mesh, with spin only where r²SCAN has moments and with those structures stretched to each one's own lattice, and take r²SCAN's correction for the mesh.", "search": "The potential found 7 forms and tried 26 paths between them. r²SCAN then made 8 relaxations, screened the saddles that could matter by single points, and made 11 climbing-image elastic bands, from bent starts. No saddle's vibrations were calculated. The search allows one vacancy, within 5.0 Å of the guest, and at most one host atom on a wrong site, so it leaves out clusters of vacancies. This is diffusion through the perfect lattice, while in a real film grain boundaries are often much faster.", "definitions": "The migration barrier is the highest saddle of the lowest path found on which the guest can travel without end, over the defect's lowest form. The pair has to travel as a whole, so the vacancy must also get round the guest, or leave it and come back. A binding energy is positive where the two attract. The activation energies are the highest saddle over the lone guest on its site, with and without the cost of making the vacancy, and hold at low temperature while few guests are paired. But where a vacancy costs less than the binding energy, most guests on these sites are paired in equilibrium, so the one with equilibrium vacancies counts from the pair, and equals the migration barrier. Clusters aren't allowed for. A guest that prefers another sort of site has to pay that difference too. A removed host atom joins the host. A relaxation volume is by how much the defect would swell the crystal at a fixed shape (which the bulk modulus also assumes), and directions are on the conventional cell's three axes.", "known_errors": "Against measurements, the main method's activation energies were 7% off on average (0.23 eV, and at worst 32% too low, for Pt in Pt) for self-diffusion in 9 metals, and 6% off on average (0.22 eV, and at worst 17% too high, for Al in Zr) for 14 solutes in Ni, W, Ti and Zr. Differences between guests in one host were off by 0.28 eV, which is 74% of their mean size, and 10 of the 11 over 0.3 eV had the right sign. That misses our mark for the differences. The barrier wasn't checked apart from the other terms. In tests, a final mesh 1.6 times as dense moved 9 barriers by 0.01 eV on average (0.4% of their size, and 0.03 eV at most), and 21 vacancies' formation energies by 0.03 eV on average (1.4% of their size, and 0.13 eV at most). Cells of twice the size moved 14 barriers by 0.09 eV on average (3.0% of their size, and 0.39 eV at most), and 12 vacancies' formation energies by 0.07 eV on average (2.3% of their size, and 0.29 eV at most). VASP in our DFT code's place moved 7 barriers by 0.01 eV on average (0.3% of their size, and 0.02 eV at most), and 4 vacancies' formation energies by 0.01 eV on average (0.3% of their size, and 0.02 eV at most). The search can miss a lower path or form. Of 53 routes that a test searched again, twice as hard and with other potentials, 4 ended with a saddle or a resting form over 0.1 eV lower, and 2 with one that much higher, by up to 23% of the barrier. Binding energies are less sure in proportion. The denser mesh moved 7 of them by 0.03 eV on average (9% of their size, and 0.06 eV at most), and the larger cells moved 10 by 0.04 eV (10%, and 0.14 eV at most).", "host": {"name": "Re", "structure": "hexagonal close-packed", "space_group": "P6_3/mmc (194)", "r²SCAN lattice constants, Å": [2.759, 2.759, 4.46], "r²SCAN bulk modulus, GPa": 387, "supercell": "96 sites, at least 11.04 Å from their images"}, "values": {"migration barrier, eV": {"r²SCAN": 1.78, "PBEsol": 1.78, "RPBE": 1.68, "optB86b-vdW": 1.73}, "vacancy's formation energy, eV": {"r²SCAN": 3.25, "PBEsol": 3.49, "RPBE": 3.13, "optB86b-vdW": 3.33}, "activation energy with equilibrium vacancies, eV": {"r²SCAN": 4.92, "PBEsol": 5.16, "RPBE": 4.7, "optB86b-vdW": 4.96}, "binding energy of the lowest pair, eV": {"r²SCAN": 0.12, "PBEsol": 0.12, "RPBE": 0.11, "optB86b-vdW": 0.1}, "activation energy at a fixed concentration of vacancies, eV": {"r²SCAN": 1.67, "PBEsol": 1.67, "RPBE": 1.57, "optB86b-vdW": 1.63}, "r²SCAN binding energy of a pair 4.78 Å apart, eV": 0.02, "the path's highest hop that moves the guest": {"in which": "the guest moves 2.76 Å", "its top over the lowest pair, eV": {"r²SCAN": 1.68, "PBEsol": 1.66, "RPBE": 1.49, "optB86b-vdW": 1.55}}, "directions": "That barrier is for travel in all three dimensions.", "agreement": "r²SCAN, PBEsol, RPBE and optB86b-vdW put the migration barrier from 1.68 to 1.78 eV, a spread of 6% of r²SCAN's value."}, "rates": {"about": "Each is log₁₀ of a rate in s⁻¹, as ν exp(−E/kT) with that functional's energy. ν is 2.6 THz, the frequency in a sine-shaped well of the limiting hop's r²SCAN height, length and mass. That leaves out the entropy and the number of equivalent hops, which can add two or more decades, and an error of 0.1 eV is 0.75 decades at 400 °C.", "one pair's passages over the highest saddle": {"100 °C": {"r²SCAN": -11.7, "PBEsol": -11.7, "RPBE": -10.3, "optB86b-vdW": -11.0}, "400 °C": {"r²SCAN": -0.9, "PBEsol": -0.9, "RPBE": -0.2, "optB86b-vdW": -0.5}, "800 °C": {"r²SCAN": 4.0, "PBEsol": 4.0, "RPBE": 4.5, "optB86b-vdW": 4.3}}, "one guest atom's, with equilibrium vacancies": {"100 °C": {"r²SCAN": -54.0, "PBEsol": -57.3, "RPBE": -51.0, "optB86b-vdW": -54.6}, "400 °C": {"r²SCAN": -24.4, "PBEsol": -26.2, "RPBE": -22.8, "optB86b-vdW": -24.7}, "800 °C": {"r²SCAN": -10.7, "PBEsol": -11.8, "RPBE": -9.6, "optB86b-vdW": -10.9}}}, "the lowest form, in r²SCAN": {"form": "The guest is on a site of Re, 0.01 Å from its centre. Empty site: Re (4.8 Å from the guest).", "guest's nearest atoms' distances, Å": {"Re": [2.7, 2.71, 2.71, 2.71, 2.72, 2.73, 2.73, 2.73, 2.74, 2.74, 2.74, 2.8]}, "guest's Bader charge, e": -0.11, "guest's Bader volume, Å³": 11.1, "guest's moment, μB": 0.0, "relaxation volume, Å³": -7.2, "atoms around the guest (x y z from it, Å)": "Re 1.38 -0.79 -2.17; Re -1.34 -0.80 2.22; Re -1.35 -0.79 -2.21; Re 0.01 1.57 2.21; Re 0.01 1.57 -2.22; Re -2.73 -0.03 0.00; Re 1.38 -0.77 2.23; Re -1.34 2.38 0.00; Re 1.40 -2.35 0.01; Re -1.38 -2.37 0.00; Re 1.36 2.38 0.00; Re 2.80 -0.04 0.02"}, "the highest saddle, in r²SCAN": {"on a hop in which": "an atom of Re moves 2.61 Å", "that atom's nearest atoms' distances, Å": {"Re": [2.51, 2.52, 2.53, 3.0, 3.01, 3.02, 3.03], "Cu": [2.55]}, "guest's nearest atoms' distances, Å": {"Re": [2.55, 2.62, 2.66, 2.66, 2.68, 2.68, 2.69, 2.72, 2.73, 2.74, 2.89]}, "guest's Bader charge, e": -0.16, "guest's Bader volume, Å³": 11.2, "guest's moment, μB": 0.0, "relaxation volume, Å³": -6.1, "atoms around the guest (x y z from it, Å)": "Re 2.22 -0.42 1.17; Re -1.27 -0.82 -2.15; Re -2.65 -0.04 0.07; Re 0.11 1.57 -2.14; Re -1.23 2.38 0.09; Re -1.27 -2.37 0.08; Re -1.19 -0.79 2.28; Re 1.50 -0.78 -2.13; Re 0.15 1.49 2.28; Re 1.51 2.29 0.09; Re 1.44 -2.50 0.00"}, "path": {"about": "Energies here are r²SCAN's with the quicker settings, over form A, which is the lowest with the final ones. These hops can be repeated without end, and each round advances the guest by 2.23 Å along [0 0 1] on average.", "forms": {"A": {"energy, eV": 0.0, "form": "The guest is on a site of Re, 0.01 Å from its centre. Empty site: Re (4.8 Å from the guest)."}, "B": {"energy, eV": 0.02, "form": "The guest is on a site of Re, 0.02 Å from its centre. Empty site: Re (2.8 Å from the guest)."}, "C": {"energy, eV": 0.13, "form": "The guest is on a site of Re, 0.01 Å from its centre. Empty site: Re (2.8 Å from the guest)."}}, "hops": [{"from": "B", "to": "C", "in which": "an atom of Re moves 2.61 Å", "top, eV": 1.79}, {"from": "C", "to": "C", "in which": "the guest moves 2.76 Å", "top, eV": 1.69}, {"from": "C", "to": "B", "in which": "an atom of Re moves 2.61 Å", "top, eV": 1.79}]}, "run_times": ["r²SCAN relaxation of the perfect supercell, in our DFT code (96 atoms): 49 s on 16 vCPUs (AMD EPYC).", "r²SCAN single points at the full cutoff, on the fine mesh with a search for lower electronic states, and on the coarse mesh, in our DFT code, 9 runs (95 to 96 atoms): 520 to 797 s each on 16 vCPUs (AMD EPYC).", "single points in PBEsol, RPBE, optB86b-vdW, in our DFT code, 3 runs (95 to 96 atoms): 114 to 211 s each on 8 vCPUs (AMD EPYC).", "relaxations of a reference crystal or molecule in each functional, in our DFT code, 4 runs (1 to 2 atoms): 7 to 14 s each on 8 vCPUs (AMD EPYC).", "a search for forms and paths with the learned potential PET-OMat-S 1.0, which only proposes structures (95 atoms): 99 s on 8 vCPUs (AMD EPYC).", "a stretch of the search for the lowest path, which is many r²SCAN relaxations and elastic bands, in our DFT code (95 atoms): 2,009 s on 16 vCPUs (AMD EPYC).", "r²SCAN single points at the full cutoff, on the fine mesh with a search for lower electronic states, and on the coarse mesh, in our DFT code, 3 runs (95 atoms): 32 to 33 s each on one H100.", "single points in PBEsol, RPBE, optB86b-vdW, in our DFT code (95 atoms): 37 s on one H100.", "a search for single sites' forms with the learned potential PET-OMat-S 1.0, which only proposes structures, 2 runs (95 to 96 atoms): 74 to 129 s each on 4 vCPUs (AMD EPYC).", "r²SCAN relaxations of one site, in our DFT code, 2 runs (95 to 96 atoms): 41 to 48 s each on 8 vCPUs (AMD EPYC)."]}